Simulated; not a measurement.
{"formula": "ZrNi4P2", "space_group": "P4_2/mnm", "property": "plasma frequency and Fermi velocity", "method": {"name": "r²SCAN", "program": "The DFT code and BoltzTraP2 26.3.1", "known_error": "In our tests on 28 metals, its plasma frequencies missed the measured ones by 13% in the median and were mostly too high, most of all in the magnets Fe and FeSn, at 1.7 and 2.6 times the measured."}, "notes": ["BoltzTraP2 interpolated the bands from 315 irreducible k-points. The sums over the Fermi surface are at 300 K, without spin–orbit coupling. The plasma frequency is Drude's, unscreened. All electrons are taken to have one mean free path λ, which isn't calculated. Correlations that make electrons heavier are left out."], "values": {"plasma_frequency_eV": 3.34, "rms_fermi_velocity_1e5_m_per_s": 2.45, "resistivity_times_mean_free_path_1e-16_ohm_m2": 12.0, "lowest_plasma_frequency_eV": 3.26, "highest_plasma_frequency_eV": 3.49, "resistivity_times_mean_free_path_along_best_axis_1e-16_ohm_m2": 10.8, "resistivity_times_mean_free_path_along_worst_axis_1e-16_ohm_m2": 12.7}, "structure": {"cell": {"a": 6.895, "c": 3.546}, "sites": [["Zr", "2a", 0, 0, 0], ["Ni", "8i", 0.1656, 0.5843, 0], ["P", "4f", 0.2803, 0.2803, 0]], "relaxed_in": "r²SCAN", "starting_structure": "a calculated one from the Materials Project"}, "ground_state": {"method": "r²SCAN", "program": "dft", "energy_above_hull_meV_per_atom": 0, "magnetic_order": "none"}, "notes_on_the_results": {"notes": ["The plasma frequency is 3.26 eV in the ab plane and 3.49 along c, with a root mean square of 3.34.", "The resistivity times λ is 12.7 × 10⁻¹⁶ Ω m² in the ab plane and 10.8 along c, with a harmonic mean of 12.0."]}, "run_times": {"this_property": ["r²SCAN single point with band energies (14 atoms, 252 k-points, bands at 60 k-points): 21 s on 4 vCPUs (AMD EPYC).", "r²SCAN single point with band energies, 4 runs (14 atoms, 252 k-points): from 10 s (bands at 130 k-points) to 22 s (bands at 320 k-points) on 16 vCPUs (AMD EPYC), summing to 63 s.", "BoltzTraP2, band interpolation and Boltzmann transport, 3 runs (14 atoms, 8 bands): from 3 s (60 irreducible k-points) to 4 s (315 irreducible k-points) on 4 vCPUs (AMD EPYC), summing to 11 s.", "Together these used 19 vCPU-minutes."]}}